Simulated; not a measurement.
{"material": "amorphous Sb₂₅Ge₂₁Se₅₄", "nominal_atomic_percent": {"Ge": 21.0, "Sb": 25.0, "Se": 54.0}, "how_its_cells_were_made": "A learned potential (a NEP) cooled 6 melts of about 100 atoms (starting temperature 1200 K) at 0.7 K/ps, under 0.3 GPa, and another, PET-MAD, annealed them. VASP, in r²SCAN+rVV10 without spin, then relaxed each glass's atoms and volume at 0 K. The melts were cooled under a load, which was chosen to bring six trial glasses near their measured densities. So fast a quench leaves more disorder than a real glass has, and the composition may really crystallise or unmix.", "cell": "Number 2 of 6. One cell's values scatter about the glass's.", "atoms_in_the_cell": {"Ge": 22, "Sb": 26, "Se": 56}, "structure": {"method": "A learned potential's quench, last relaxed in r²SCAN+rVV10 by our DFT code.", "cubic_cell_side_angstrom": 14.53, "positions_angstrom": {"Ge": [[6.09, 5.95, 8.3], [7.08, 2.08, 0.27], [9.99, 14.09, 1.23], [6.21, 13.19, 14.3], [9.63, 7.5, 4.24], [7.92, 7.56, 13.53], [12.4, 1.73, 10.21], [11.24, 12.82, 11.41], [3.76, 11.56, 12.33], [3.58, 9.72, 10.63], [6.3, 9.26, 8.14], [11.1, 9.16, 12.29], [3.36, 0.67, 3.22], [5.12, 6.86, 0.93], [1.51, 4.42, 3.53], [6.62, 0.37, 6.64], [1.47, 10.04, 7.35], [9.57, 6.94, 6.68], [10.79, 12.77, 3.81], [4.27, 2.8, 7.21], [8.7, 5.14, 1.49], [1.84, 7.95, 10.44]], "Sb": [[1.94, 11.58, 3.87], [12.7, 12.91, 13.7], [3.11, 10.17, 1.55], [1.33, 2.21, 0.85], [0.61, 14.23, 8.1], [5.81, 6.67, 4.52], [11.67, 3.36, 8.23], [12.77, 9.66, 5.03], [8.23, 4.69, 7.11], [0.99, 4.12, 7.52], [0.15, 2.81, 11.17], [13.09, 4.75, 1.48], [12.58, 5.4, 5.07], [0.1, 9.62, 13.47], [10.43, 4.05, 12.92], [6.01, 0.05, 3.18], [5.31, 1.76, 11.62], [8.69, 7.15, 10.43], [13.79, 11.31, 2.79], [10.09, 10.83, 5.46], [13.64, 5.05, 9.56], [8.33, 9.66, 3.37], [4.74, 5.5, 11.78], [9.11, 12.44, 8.5], [3.03, 13.61, 6.67], [0.89, 12.7, 10.55]], "Se": [[1.64, 14.28, 1.87], [14.38, 11.71, 7.07], [14.08, 2.67, 2.83], [6.31, 9.23, 4.99], [10.43, 11.8, 1.56], [6.65, 11.74, 8.36], [12.13, 10.64, 10.74], [0.86, 8.83, 1.29], [13.0, 13.51, 4.02], [1.78, 2.08, 9.19], [4.77, 0.43, 8.2], [5.73, 8.79, 10.72], [8.36, 14.38, 14.02], [2.93, 5.92, 9.91], [11.19, 7.1, 11.11], [0.43, 7.35, 12.24], [3.75, 7.0, 2.9], [1.05, 5.3, 1.16], [3.43, 10.84, 8.5], [9.49, 0.27, 3.43], [5.63, 3.62, 9.17], [9.87, 6.84, 0.42], [6.18, 2.32, 5.39], [8.97, 8.72, 8.26], [0.03, 14.26, 12.51], [12.28, 9.0, 14.35], [7.29, 3.13, 12.58], [8.71, 0.43, 7.7], [3.51, 3.34, 12.6], [6.3, 13.02, 5.22], [6.12, 11.53, 12.64], [2.25, 9.34, 5.2], [3.53, 2.81, 2.08], [6.33, 4.79, 1.34], [11.89, 7.71, 3.43], [13.54, 2.82, 6.39], [5.94, 12.25, 1.9], [12.98, 4.15, 13.49], [9.17, 4.74, 9.54], [6.59, 8.67, 0.82], [2.26, 1.17, 5.3], [2.5, 11.99, 14.29], [8.89, 9.74, 12.81], [9.23, 5.14, 3.79], [0.42, 8.28, 8.55], [10.48, 1.78, 11.63], [8.9, 12.86, 11.05], [4.33, 6.14, 6.52], [0.42, 6.23, 5.14], [3.29, 13.52, 11.08], [4.83, 0.57, 14.07], [12.2, 13.94, 9.51], [11.95, 0.56, 0.36], [9.73, 3.07, 0.79], [3.53, 6.88, 13.7], [11.91, 6.82, 7.18]]}}, "density": {"method": "The volume that VASP's r²SCAN+rVV10 gave after the learned potential's quench.", "known_error": "It was about 4% under the measured density in 32 chalcogenide glasses and films.", "g_per_cm3": 4.97}, "thermal_conductivity": {"method": "Calculated by the harmonic theory of Allen and Feldman, in r²SCAN+rVV10 without spin, by our plane-wave PAW DFT code. That relaxed the cell's atoms again at its volume, to 0.003 eV/Å, and found its force constants by perturbation theory, at 300 eV and Γ. They were interpolated to 4×4×4 wavevectors, with the long-ranged forces of the Born charges. A mode's diffusivity sums its couplings to the others by the heat flux, and we gave that sum's delta function a Gaussian's standard deviation of 0.35 meV, which is four spacings of the lower half of the modes. The modes have Bose–Einstein statistics, and the structure is frozen at every temperature. Anharmonicity, the long free paths of sound waves, any electrons' heat and a film's interfaces are left out.", "known_error": "It usually reads low, and it failed its check on changes. For about 35 chalcogenide glasses and films at room temperature, it gave a median of about 0.75 of the measured value, and 0.6 to 1.15 for eight in ten. Most bulk selenides read about 0.7, as did Ge₂Sb₂Te₅, the best-measured film, while one laboratory's films and two Te-rich glasses mostly read high. It followed the changes among bulk Ge–Ga–Se glasses, but among like tellurides it did worse than assuming none. Other temperatures are unchecked, and many such glasses soften or crystallise below 600 K.", "at_300_k_w_per_m_k": 0.156, "along_x_y_and_z_at_300_k_w_per_m_k": [0.145, 0.146, 0.176], "by_temperature_w_per_m_k": {"100 K": 0.141, "150 K": 0.149, "200 K": 0.153, "250 K": 0.155, "300 K": 0.156, "400 K": 0.157, "500 K": 0.157, "600 K": 0.158}}, "dielectric_response": {"method": "Perturbation theory in r²SCAN+rVV10 by our DFT code, on one shifted k-point, with the ions' part from the harmonic modes at Γ. One soft mode can dominate that part in a cell.", "known_error": "These weren't checked against measurements, and defect levels in a quenched cell's gap can inflate them. In 99 chalcogenide cells the electronic constant was a median 6% above that of a method in VASP, and the static one 9%.", "electronic_dielectric_constant": 9.93, "static_dielectric_constant": 20.3, "mean_born_charges_e": {"Ge": 2.35, "Sb": 2.07, "Se": -1.89}}, "run_times": ["r²SCAN+rVV10 relaxation, perturbation theory with a field and Allen–Feldman sums in our DFT code (104 atoms): 1,208 s on 16 vCPUs (AMD EPYC)."]}